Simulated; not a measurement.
{"formula": "BaZrS3", "space_group": "Pnma", "property": "point defect", "of": {"defect": "S vacancy", "site": ["S", "4c", 0.4951, 0.25, 0.5633]}, "method": {"name": "r²SCAN+rVV10 supercell at one k-point, searched from several starting structures in PBEsol, corrected for its size, and set against HSE06's band edges", "program": "VASP 6.6.1, with our DFT code for the band edges and the permittivity, and pydefect 0.10.1 for the correction", "known_error": "Seven anion vacancies' levels were 0.6 eV from measured ones on average; formation energies were 0.5 eV off for Schottky and Frenkel pairs, nearly all in halides, and a like calculation of neutral oxygen vacancies was 0.8 eV off."}, "notes": ["Charges from +2 to 0 were calculated, in a supercell of 60 atoms whose images lie 10.0 Å apart. There, at one mean-value k-point, away from Γ, VASP relaxed seven defect structures with PBEsol, and then, with r²SCAN+rVV10, the best at each charge that the defect held. A relaxation stops, often at its first step in the second functional, once it is predicted to gain under 4 meV more in the first or 8 meV in the second, and that gain is counted. One that runs out of steps may have up to 50 meV left. The size correction (after Kumagai and Oba) uses a static permittivity of 59 to 66 by axis. Of two sites it is on the one that is lowest at a charge of +2, by 0.09 eV in PBEsol. Its other charges were started only there, and on another site its levels may differ.", "The remaining notes are on the crystal's structure and ground state.", "The gap in r²SCAN+rVV10 is typically 20 to 30% too narrow, by our tests."], "caution": "Some of these results are doubtful; see the notes after them.", "structure": {"cell": {"a": 7.098, "b": 9.993, "c": 7.011}, "sites": [["Ba", "4c", 0.0467, 0.25, 0.4902], ["Zr", "4a", 0, 0, 0], ["S", "4c", 0.4951, 0.25, 0.5633], ["S", "8d", 0.2105, 0.533, 0.7105]], "relaxed_in": "r²SCAN+rVV10", "starting_structure": "a calculated one from the Materials Project"}, "values": {"host_band_gap_eV": 1.81, "stable_charges": [2, 1, 0], "further_charges_may_be_stable": true, "transition_levels": [{"charges": "+2/+1", "above_valence_band_eV": 1.8, "below_conduction_band_eV": 0.0, "kind": "shallow donor"}, {"charges": "+1/0", "above_valence_band_eV": 1.81, "below_conduction_band_eV": 0.0, "kind": "shallow donor"}], "formation_energy_with_fermi_level_at_valence_band_top_eV": {"+2": -2.42, "+1": -0.62, "0": 1.19}, "formation_energy_with_fermi_level_in_mid_gap_eV": -0.62, "growth_for_these_energies": {"favours_the_defect": "most", "chemical_potentials_from_elements_at_0_K_eV": {"S": -2.05}, "in_equilibrium_with": ["solid ZrS (structure by analogy)", "solid Ba₃Zr₂S₆ (structure by analogy)"]}, "opposite_growth": {"chemical_potentials_from_elements_at_0_K_eV": {"S": -0.08}, "in_equilibrium_with": ["solid BaS₃ from the Materials Project", "solid ZrS₃ from the Materials Project"], "adds_to_formation_energy_eV": 1.97}}, "ground_state": {"method": "r²SCAN+rVV10", "program": "our DFT code", "energy_above_hull_meV_per_atom": 0, "magnetic_order": "none"}, "notes_on_the_results": {"notes": ["Aligned by the mean electrostatic potential, HSE06's valence-band top lies 0.35 eV below r²SCAN+rVV10's, and its conduction-band bottom 0.13 eV above r²SCAN+rVV10's, whose gap is 1.33 eV with the supercell's settings. Unless it is said below, a deep level stays put while those edges move, so its depth changes by that edge's shift.", "The level (+2/+1) is shallow: no deeper state of its electron was found by a search that began in PBEsol, and a hydrogen-like model with a calculated band mass of 0.36 free-electron masses binds it by under 0.01 eV. The level (+1/0) is shallow: no deeper state of its electron was found by a search that began in PBEsol, and a hydrogen-like model with a calculated band mass of 0.36 free-electron masses binds it by under 0.01 eV.", "At a charge of +2, its 2 nearest Zr (at first 2.54 Å away) move about 0.15 Å outwards.", "No run was made at a negative charge, since the search stops where PBEsol shows no level of the defect's own for more electrons, so such a state isn't ruled out.", "With the Fermi level less than 1.21 eV above the valence-band top its energy is below zero, so it would form until it had pushed the Fermi level back."]}, "run_times": {"this_property": ["Our DFT code, r²SCAN single point, 2 runs (20 atoms): 14 s (24 k-points) and 29 s (90 k-points) on 4 vCPUs (Intel Xeon 6975P-C).", "Our DFT code, r²SCAN single point with band energies, 4 runs (20 atoms): from 12 s (32 k-points, bands at 4 k-points) to 36 s (24 k-points, bands at 57 k-points) on 4 vCPUs, summing to 1.8 min.", "Our DFT code, HSE06 single point with band energies (20 atoms, 32 k-points, bands at 4 k-points): 2.2 min on 32 vCPUs (AMD EPYC).", "Our DFT code, r²SCAN DFPT Γ-point phonons, permittivity and Born charges with their ground state (20 atoms, 72 k-points, further k-points of its own for the field's response): 2.7 min on 16 vCPUs (AMD EPYC).", "pydefect, finite-size charge corrections, 6 runs: 2 to 4 s each on 4 vCPUs (AMD EPYC), summing to 19 s.", "Its runs, timed or not, include those on the perfect crystal, and any on an element, but not those behind its hull of competing phases."]}}